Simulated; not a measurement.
{"property": "binding energies and charge levels of a defect pair", "host": "β-Ga₂O₃", "formula": "Ga2O3", "space_group": "C2/m", "defect": "Ca on a site of Ga next to N on a site of O", "symbol": "Ca_Ga–N_O", "method": "The defects' values and the gaps are calculated by DFT, and not measured. The main ones are the hybrid HSE06's, with PBE0's and r²SCAN's beside them where those were obtained. The program is the DFT code, a plane-wave PAW code, at 420 eV, with one mean-value k-point in each supercell. In every functional the cell is held at r²SCAN's lattice, and the host's sites and the distances between them are r²SCAN's. At each charge r²SCAN relaxed many starts in the small cell (sites, bonds made or broken, spins and random moves), and the best of those in the main cell. HSE06 then relaxed the best few at the charges that might be stable, with further starts where a carrier might settle on one atom. PBE0, whose gap is wider, relaxed HSE06's lowest states again. Charged cells have Kumagai and Oba's correction (Phys. Rev. B 89, 195205), by our own code, with the static permittivity. Band edges are the perfect crystal's in the same functional, a hybrid's from a coarse mesh plus r²SCAN's change to a fine one, and they aren't shifted to the measured gap. As a check of the size, r²SCAN's lowest structures were relaxed again in the large cell. There is no spin–orbit coupling, dispersion term or vibrational energy. Each run's spin is collinear and fixed. Open shells with no net spin were tried only on dangling bonds in a covalent crystal, or where some moments had turned over by themselves. Holes on separate anions were mostly tried only with parallel spins, so their net spin is undecided.", "known_error": "Against 60 measured levels of pairs, most of them in Si and none a deep one in an oxide, this method's HSE06 missed by 0.09 eV on average and by at most 0.42, so close levels or spins may be in the wrong order, and 14 of the 60 came out metastable or at or beyond a band's edge. Against 18 measured binding energies HSE06 missed by 0.21 eV on average and by at most 0.74, nearly always binding too strongly. Other functionals' values weren't checked against measurements. Levels in wide-gap oxides and nitrides are probably less sure, since they move with the share of exact exchange. The large cell moved about 95% of r²SCAN's levels and bindings by 0.09 eV or less, though it tends to move a layered host's further. Searching 61 defects again, with three times the random moves, found a lower state in HSE06 for 5 of them, by 0.2 to 0.5 eV, and at 7 of 183 stable charges.", "definitions": "The two parts are nearest neighbours of their kinds of site, except where an atom has left its site and joins them, and an interstitial lies beside its partner or on an atom beside it. A binding energy is the separate parts' energy less the pair's, so it's positive where they attract. At a fixed charge the parts share it in the cheapest way that their counted states allow, which may leave a hole (h⁺) or an electron (e⁻) to the crystal. At a given Fermi level each has its own stable charge, and electrons come and go at that level. A neutral defect is the lowest of its neutral state and its charged ones with their carriers given to the crystal, at the band's edge or self-trapped. Each charge has the lowest sites, shape and spin that were found for it, so a level may join states on unlike sites. Levels are thermodynamic. Stable charges, structures and unlabelled values are HSE06's. A level at or just beyond an edge is of a localised state, and may lie inside the real gap, above all where HSE06's is too narrow. Another functional's values are for the same charges, from its own valence band, and may lie outside its own gap. They're left out where no such state was obtained in it, or its lowest isn't counted. A state isn't counted if a carrier has over 30% of its weight spread on the far half of the atoms, so shallow, hydrogen-like levels are missing, and such a donor or acceptor shows as charged across the gap. Nor is one in which the host breaks down at an extreme charge, by joining its anions with more holes than the parts bring or by further atoms leaving their sites, though most that have a milder charge's shape do count, as do most pairs with v_O at +2. Such states weren't searched in full. A state's energy is its cell's less the perfect cell's, with its electrons exchanged at the valence band's top and no reservoir for its atoms. Its nearest atoms are in Å from its middle. An atom's moment is the spin in its share of the cell, which can be a neighbour's dangling bond's. A small v is a vacancy.", "notes_with_values_in_HSE06_unless_they_name_another_method": ["Some of these results are doubtful; see the notes after them."], "band_gap_eV": {"HSE06": 4.18, "PBE0": 4.9, "r2SCAN": 3.03}, "binding_energies": {"at_fixed_charge": [{"reaction": "Ca_Ga(-1) + N_O(+4) → Ca_Ga–N_O(+3)", "binding_eV": {"HSE06": 1.55, "PBE0": 1.55, "r2SCAN": 1.59, "r2SCAN_in_the_large_cell": 1.53}}, {"reaction": "Ca_Ga(-1) + N_O(+2) → Ca_Ga–N_O(+1)", "binding_eV": {"HSE06": 1.14, "PBE0": 1.13, "r2SCAN": 1.14, "r2SCAN_in_the_large_cell": 1.13}}, {"reaction": "Ca_Ga(-1) + N_O(0) → Ca_Ga–N_O(-1)", "binding_eV": {"HSE06": -0.52, "PBE0": -0.52, "r2SCAN": -0.52, "r2SCAN_in_the_large_cell": -0.52}}, {"reaction": "Ca_Ga(-1) + N_O(-1) → Ca_Ga–N_O(-2)", "binding_eV": {"HSE06": -0.98, "PBE0": -0.98, "r2SCAN": -0.96, "r2SCAN_in_the_large_cell": -0.97}}], "by_fermi_level_in_HSE06": [{"fermi_level": "the host's own trapped hole's", "reaction": "Ca_Ga(+1) + N_O(+4) + 2 e⁻ → Ca_Ga–N_O(+3)", "binding_eV": {"HSE06": 0.81}}, {"fermi_level": "mid-gap", "reaction": "Ca_Ga(-1) + N_O(0) → Ca_Ga–N_O(+1) + 2 e⁻", "binding_eV": {"HSE06": -0.22}}, {"fermi_level": "the conduction band's bottom", "reaction": "Ca_Ga(-1) + N_O(-1) → Ca_Ga–N_O(-2)", "binding_eV": {"HSE06": -0.98}}], "between_neutral_defects_in_HSE06": {"binding_eV": {"HSE06": 0.91}, "with_their_carriers_in_the_crystal": []}, "further_apart_in_r2SCAN": {"charge": -2, "about": "Some pairings beyond nearest neighbours, on the nearest pair's kinds of site, each relaxed once at its spin, with no search. A negative energy means that it's bound more strongly.", "pairings": [{"sites_apart_Å": 3.64, "energy_above_the_nearest_pair_eV": {"r2SCAN": -0.53}}]}}, "stable_charges_in_HSE06": [3, 1, -1, -2], "charge_transition_levels": [{"transition": "(+3/+1)", "above_valence_band_eV": {"HSE06": 1.18, "PBE0": 1.56, "r2SCAN": 0.23, "r2SCAN_in_the_large_cell": 0.2}, "below_conduction_band_in_HSE06_eV": 3.01}, {"transition": "(+1/-1)", "above_valence_band_eV": {"HSE06": 2.24, "PBE0": 2.62, "r2SCAN": 1.26, "r2SCAN_in_the_large_cell": 1.27}, "below_conduction_band_in_HSE06_eV": 1.94}, {"transition": "(-1/-2)", "above_valence_band_eV": {"HSE06": 2.94, "PBE0": 3.34, "r2SCAN": 2.16, "r2SCAN_in_the_large_cell": 2.17}, "below_conduction_band_in_HSE06_eV": 1.24}], "levels_of_metastable_charges_between": [{"transition": "(+3/+2)", "above_valence_band_eV": {"HSE06": 1.24, "r2SCAN": 0.29}, "below_conduction_band_in_HSE06_eV": 2.94}, {"transition": "(+2/+1)", "above_valence_band_eV": {"HSE06": 1.11, "r2SCAN": 0.17}, "below_conduction_band_in_HSE06_eV": 3.07}, {"transition": "(+1/0)", "above_valence_band_eV": {"HSE06": 2.28, "PBE0": 2.67, "r2SCAN": 1.35, "r2SCAN_in_the_large_cell": 1.32}, "below_conduction_band_in_HSE06_eV": 1.9}, {"transition": "(0/-1)", "above_valence_band_eV": {"HSE06": 2.2, "PBE0": 2.58, "r2SCAN": 1.17, "r2SCAN_in_the_large_cell": 1.21}, "below_conduction_band_in_HSE06_eV": 1.99}], "parts_alone": {"Ca_Ga": {"stable_charges_in_HSE06": [1, 0, -1], "charge_transition_levels": [{"transition": "(+1/0)", "above_valence_band_eV": {"HSE06": 0.45, "PBE0": 0.83, "r2SCAN": -0.67, "r2SCAN_in_the_large_cell": -0.66}, "below_conduction_band_in_HSE06_eV": 3.74}, {"transition": "(0/-1)", "above_valence_band_eV": {"HSE06": 0.77, "PBE0": 1.15, "r2SCAN": 0.2, "r2SCAN_in_the_large_cell": 0.21}, "below_conduction_band_in_HSE06_eV": 3.42}]}, "N_O": {"stable_charges_in_HSE06": [4, 2, 1, 0, -1], "charge_transition_levels": [{"transition": "(+4/+2)", "above_valence_band_eV": {"HSE06": 0.97, "PBE0": 1.35, "r2SCAN": 0.0, "r2SCAN_in_the_large_cell": 0.0}, "below_conduction_band_in_HSE06_eV": 3.21}, {"transition": "(+2/+1)", "above_valence_band_eV": {"HSE06": 1.22, "PBE0": 1.61, "r2SCAN": 0.31, "r2SCAN_in_the_large_cell": 0.31}, "below_conduction_band_in_HSE06_eV": 2.96}, {"transition": "(+1/0)", "above_valence_band_eV": {"HSE06": 1.61, "PBE0": 1.99, "r2SCAN": 0.55, "r2SCAN_in_the_large_cell": 0.57}, "below_conduction_band_in_HSE06_eV": 2.58}, {"transition": "(0/-1)", "above_valence_band_eV": {"HSE06": 2.48, "PBE0": 2.87, "r2SCAN": 1.72, "r2SCAN_in_the_large_cell": 1.73}, "below_conduction_band_in_HSE06_eV": 1.71}], "levels_of_metastable_charges_between": [{"transition": "(+4/+3)", "above_valence_band_eV": {"HSE06": 1.07, "PBE0": 1.46, "r2SCAN": 0.09, "r2SCAN_in_the_large_cell": 0.08}, "below_conduction_band_in_HSE06_eV": 3.11}, {"transition": "(+3/+2)", "above_valence_band_eV": {"HSE06": 0.87, "PBE0": 1.25, "r2SCAN": -0.08, "r2SCAN_in_the_large_cell": -0.08}, "below_conduction_band_in_HSE06_eV": 3.31}]}}, "states": [{"method": "HSE06", "charge": 3, "stable_for_fermi_levels_eV": [0.0, 1.18], "net_spin_μB": 1, "structure": "One Ca lies on a 6-fold site of Ga, with 5 O at 2.13 to 2.33 Å. One N lies between the sites, with 2 O at 1.32 to 1.35 Å and 1 Ga at 2.24 Å. A 3-fold site of O is empty, 1.86 Å from the Ca and 1.57 Å from the N. Those two atoms are 3.39 Å apart. Of the host's other atoms, these have drawn apart: Ga–O from 1.94 to 3.06 Å and Ga–O from 1.94 to 2.61 Å. Its largest moments, in μB, are 0.63 on N, 0.16 on O and 0.12 on O.", "energy_eV": {"HSE06": 2146.696}, "of_which_Kumagai_Oba_correction_eV": 1.345, "nearest_atoms": ["Ca -0.49 1.40 0.91", "N 0.62 -1.28 -0.83", "O 1.92 -1.42 -1.02", "O 0.10 -2.44 -0.37", "O -2.61 1.38 0.71", "O 0.04 3.18 -0.20", "Ga -0.66 -0.16 -2.28", "O 1.56 1.32 1.82", "O -0.63 3.04 2.52", "O -0.66 -0.23 2.57", "Ga -0.68 -1.75 1.52", "Ga -0.68 -3.14 -2.10", "O -1.68 -1.63 -2.22"], "next_state_found": {"method": "HSE06", "higher_by_eV": {"HSE06": 0.23}, "net_spin_μB": 1, "structure": "One O lies between the sites, with 1 N at 1.31 Å, 2 Ga at 2.11 to 2.61 Å, 4 O at 2.19 to 2.71 Å and 1 Ca at 2.25 Å. One N lies between the sites, with 2 O at 1.31 to 1.34 Å, 1 Ga at 2.10 Å and 1 Ca at 2.93 Å. One Ca lies on a 6-fold site of Ga, with 5 O at 2.08 to 2.30 Å and 1 N at 2.93 Å. A 3-fold site of O is empty, 1.50 Å from the O, 1.10 Å from the N and 2.07 Å from the Ca. A 4-fold site of O is empty, 1.70 Å from the O, 3.00 Å from the N and 2.15 Å from the Ca. The two empty sites are 2.84 Å apart. Of the host's other atoms, these have drawn apart: Ga–O from 1.94 to 2.86 Å. Its largest moments, in μB, are 0.56 on N, 0.21 on O and 0.13 on O."}}, {"method": "HSE06", "charge": 2, "stable_for_fermi_levels_eV": null, "net_spin_μB": 0, "structure": "One Ca lies on a 6-fold site of Ga, with 5 O at 2.15 to 2.34 Å. One N lies between the sites, with 2 O at 1.42 to 1.45 Å and 1 Ga at 2.02 Å. A 3-fold site of O is empty, 1.79 Å from the Ca and 1.28 Å from the N. Those two atoms are 3.03 Å apart. Of the host's other atoms, these have drawn apart: Ga–O from 1.94 to 3.02 Å and Ga–O from 1.94 to 2.72 Å.", "energy_eV": {"HSE06": 2147.937}, "of_which_Kumagai_Oba_correction_eV": 0.604}, {"method": "HSE06", "charge": 1, "stable_for_fermi_levels_eV": [1.18, 2.24], "net_spin_μB": 1, "structure": "One Ca lies on a 6-fold site of Ga, with 6 O at 2.13 to 2.32 Å. One N lies 0.76 Å from a 3-fold site of O, with 1 O at 1.33 Å and 2 Ga at 1.97 to 2.05 Å. One O lies between the sites, with 1 N at 1.33 Å, 1 Ga at 1.96 Å and 1 Ca at 2.32 Å. A 3-fold site of O is empty, 1.97 Å from the Ca, 2.38 Å from the N and 1.11 Å from the O. Its largest moments, in μB, are 0.67 on N and 0.25 on O.", "energy_eV": {"HSE06": 2149.049}, "of_which_Kumagai_Oba_correction_eV": 0.18, "nearest_atoms": ["Ca -0.98 0.79 1.24", "N 1.39 0.21 -0.82", "O 0.16 -0.22 -0.52", "Ga -1.05 -0.70 -1.99", "Ga 2.34 0.70 0.84", "Ga 2.18 -0.88 -2.36", "O -3.07 0.75 0.83", "O -0.44 2.53 0.00", "O -1.07 2.45 2.75", "O 1.08 0.73 2.15", "Ga -1.01 -2.49 1.54", "O -1.09 -0.96 2.73", "O 1.83 -2.38 -1.15", "O 0.33 -0.79 -3.15"], "next_state_found": {"method": "HSE06", "higher_by_eV": {"HSE06": 0.46}, "net_spin_μB": 1, "structure": "One Ca lies on a 6-fold site of Ga, with 5 O at 2.13 to 2.29 Å and 1 N at 2.35 Å. One N lies between the sites, with 1 O at 1.36 Å, 1 Ga at 1.94 Å and 1 Ca at 2.35 Å. A 3-fold site of O is empty, 2.01 Å from the Ca and 1.02 Å from the N. Those two atoms are 2.35 Å apart. Of the host's other atoms, these have drawn apart: O–Ga from 1.94 to 2.92 Å. Its largest moments, in μB, are 0.73 on N and 0.19 on O."}}, {"method": "HSE06", "charge": 0, "stable_for_fermi_levels_eV": null, "net_spin_μB": 0, "structure": "One Ca lies on a 6-fold site of Ga, with 5 O at 2.18 to 2.34 Å and 1 N at 2.30 Å. One N lies 0.66 Å from a 3-fold site of O, with 1 O at 1.52 Å, 2 Ga at 1.92 Å and 1 Ca at 2.30 Å. Those two atoms are 2.30 Å apart.", "energy_eV": {"HSE06": 2151.333}, "of_which_Kumagai_Oba_correction_eV": 0}, {"method": "HSE06", "charge": -1, "stable_for_fermi_levels_eV": [2.24, 2.94], "net_spin_μB": 1, "structure": "One Ca lies on a 6-fold site of Ga, with 5 O at 2.19 to 2.33 Å and 1 N at 2.23 Å. One N lies on a 3-fold site of O, with 2 Ga at 1.83 Å and 1 Ca at 2.23 Å. Those two atoms are 2.23 Å apart. Its largest moments, in μB, are 0.88 on N.", "energy_eV": {"HSE06": 2153.531}, "of_which_Kumagai_Oba_correction_eV": 0.116, "nearest_atoms": ["Ca 1.11 0.00 0.12", "N -1.11 0.00 -0.12", "Ga -2.00 -1.57 -0.41", "Ga -1.99 1.58 -0.41", "O 1.50 1.81 -1.06", "O 1.50 -1.81 -1.05", "O 3.12 0.00 1.06", "O 0.89 1.69 1.71", "O 0.89 -1.69 1.71", "O -1.45 0.00 2.56"], "next_state_found": {"method": "HSE06", "higher_by_eV": {"HSE06": 0.04}, "net_spin_μB": 1, "structure": "One Ca lies on a 6-fold site of Ga, with 5 O at 2.13 to 2.31 Å and 1 N at 2.34 Å. One N lies on a 4-fold site of O, with 3 Ga at 1.89 to 2.03 Å and 1 Ca at 2.34 Å. Those two atoms are 2.34 Å apart. Its largest moments, in μB, are 0.87 on N."}}, {"method": "HSE06", "charge": -2, "stable_for_fermi_levels_eV": [2.94, 4.18], "net_spin_μB": 0, "structure": "One Ca lies on a 6-fold site of Ga, with 5 O at 2.17 to 2.34 Å and 1 N at 2.30 Å. One N lies on a 4-fold site of O, with 3 Ga at 1.81 to 1.92 Å and 1 Ca at 2.30 Å. Those two atoms are 2.30 Å apart.", "energy_eV": {"HSE06": 2156.473}, "of_which_Kumagai_Oba_correction_eV": 0.542, "nearest_atoms": ["Ca 0.06 0.85 -0.77", "N -0.06 -0.85 0.77", "Ga -1.40 -0.69 1.98", "Ga 1.70 -0.66 1.45", "Ga 0.06 -2.15 -0.63", "O -2.09 0.87 -1.08", "O 0.58 -0.92 -2.00", "O 0.53 2.66 -1.97", "O 2.14 0.93 0.12", "O -0.08 2.58 0.79", "O 2.02 -2.31 0.01"], "next_state_found": {"method": "HSE06", "higher_by_eV": {"HSE06": 0.06}, "net_spin_μB": 0, "structure": "One Ca lies on a 6-fold site of Ga, with 5 O at 2.18 to 2.33 Å and 1 N at 2.27 Å. One N lies on a 4-fold site of O, with 3 Ga at 1.81 to 1.92 Å and 1 Ca at 2.27 Å. Those two atoms are 2.27 Å apart."}}], "search": {"charges_tried": [-4, -3, -2, -1, 0, 1, 2, 3, 4], "r2SCAN_relaxations_in_the_small_cell": 426, "r2SCAN_relaxations_in_the_main_cell": 52, "HSE06_relaxations": 33}, "host_crystal": {"lattice": "relaxed in r²SCAN", "primitive_cell_Å": ["0.0000 3.0389 0.0000", "-1.3883 0.0000 5.6397", "6.1273 -1.5195 0.0024"], "atoms_Å": ["Ga 0.7000 0.0000 1.6630", "Ga 4.0390 1.5195 3.9792", "Ga 3.9246 0.0000 1.0480", "Ga 0.8144 1.5195 4.5941", "O 1.1667 0.0000 3.4363", "O 3.5723 1.5195 2.2059", "O 2.0360 0.0000 0.3591", "O 2.7030 1.5195 5.2830", "O 5.0319 0.0000 4.2674", "O -0.2929 1.5195 1.3748"], "static_permittivity_in_r2SCAN_xx_yy_zz": [10.2, 10.4, 12.2], "supercells": {"small": {"atoms": 80, "nearest_image_Å": 9.5}, "main": {"atoms": 170, "nearest_image_Å": 12.6, "matrix": [[-2, -2, -1], [-4, 1, 0], [1, -1, -2]], "k_point": [0.23, -0.188, -0.083]}, "large": {"atoms": 340, "nearest_image_Å": 16.3}}}, "notes_on_the_results": {"notes_with_values_in_HSE06_unless_they_name_another_method": ["Ca_Ga–N_O(+1) has rearranged so that its parts' sites are 3.65 Å apart, against 1.83 Å for the nearest such sites, so its binding and levels aren't those of a plain pair on nearest sites. One on neighbouring sites was 0.01 eV higher.", "Ca_Ga–N_O(+1) has more of the host's atoms off their sites than at -2, so its further carriers may be held by the rearranged host as much as by the defect.", "Ca_Ga–N_O(+4) has a state in which atoms of the host have joined or left their sites, which isn't counted, whether the host or a guest holds the further holes. It would lie under the less positive charges for a Fermi level below 1.12 eV.", "N_O(+5) has a state in which atoms of the host have joined or left their sites, which isn't counted, whether the host or a guest holds the further holes. It would lie under the less positive charges for a Fermi level below 1.03 eV.", "In HSE06 the host traps a hole by itself, 0.24 eV from the band's edge, so a further one that a defect holds no more than 0.05 eV deeper isn't counted."]}, "run_times": ["search of many r²SCAN relaxations, four at a time, in the small cell, 11 runs (80 atoms): 462 to 2,208 s each on 16 vCPUs (AMD EPYC, Intel Xeon).", "r²SCAN relaxation, in the main cell, 54 runs: 52 to 600 s each on 8 vCPUs (AMD EPYC, Intel Xeon).", "HSE06 band edges, in the primitive cell (10 atoms): 16 s on 32 vCPUs (AMD EPYC).", "r²SCAN band edges, in the primitive cell, 2 runs (10 atoms): 4 to 44 s each on 32 vCPUs (AMD EPYC).", "HSE06 relaxation, in the main cell, 34 runs: 6 to 35 s each on one H100.", "r²SCAN relaxation, in the large cell: 58 s on 32 vCPUs (AMD EPYC).", "r²SCAN relaxation, in the large cell, 5 runs: 6 to 14 s each on one H100.", "PBE0 relaxation, in the main cell, 6 runs: 6 to 11 s each on one H100.", "PBE0 band edges, in the primitive cell (10 atoms): 13 s on 32 vCPUs (AMD EPYC)."]}